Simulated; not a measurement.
{"formula": "CrFeRh14", "space_group": "P4/mmm", "property": "magnetic ground state among collinear orders", "method": {"name": "r²SCAN", "program": "dft", "known_error": "On metals of V to Ni other than oxides and halides in our tests, it told rightly whether a magnet has a net moment or is an antiferromagnet in 82 of 96, made strong magnets' net moments 14% too large on average, and gave moments to 13 of 22 that have no magnetic order. Its competing phases and elements may have used any of our builds. Put on one zero, their energies agreed within 0.13 meV per atom in nine of ten, but about one magnetic run in fifty ended in another state."}, "notes": ["The moments are spins alone, and a site's is that within a sphere whose radius is about 0.4 of its atom's shortest bond.", "A label such as Rh1 counts that element's sites, in the structure's order.", "The polarisation is averaged over about 0.1 eV.", "Moments that are too large can reverse the polarisation's sign, as they do in iron.", "r²SCAN puts the magnetic metals Cr, Fe and Co too low in energy beside many of their compounds, so one that has been made can seem unstable, most of all where that element is among its competing phases.", "In our tests r²SCAN made most magnetic metals' net moments too large, a few by over half. A weak moment can be several times too large, and even a large one may not be real."], "caution": "Some of these results are doubtful; see the notes after them.", "structure": {"cell": {"a": 5.356, "c": 7.593}, "sites": [["Cr", "1a", 0, 0, 0], ["Fe", "1c", 0.5, 0.5, 0], ["Rh", "1b", 0, 0, 0.5], ["Rh", "1d", 0.5, 0.5, 0.5], ["Rh", "2e", 0, 0.5, 0.5], ["Rh", "2f", 0, 0.5, 0], ["Rh", "8r", 0.2498, 0.2498, 0.2483]], "relaxed_in": "r²SCAN", "starting_structure": "a calculated one from the Alexandria database"}, "values": {"magnetic_order": "ferrimagnetic", "kind_of_order_is_decided_in_this_method": true, "net_moment_μB_per_formula_unit": 0.79, "magnetisation_T": 0.042, "site_moments_μB": {"Cr": 2.63, "Fe": [3.37, -3.37], "Rh1": -0.11, "Rh2": [-0.23, -0.29], "Rh3": -0.19, "Rh4": -0.11, "Rh5": [-0.07, -0.2]}, "spin_polarisation_at_fermi_level_percent": 2, "list_of_orders": [{"order": "the ground state's order (spins opposed in half of the Cr–Fe pairs at 3.79 Å, none of the Cr–Cr pairs at 5.36 Å and none at 7.58 Å)", "energy_meV_per_magnetic_atom": -35}, {"order": "spins opposed in all of the Cr–Fe pairs at 3.79 Å, none of the Cr–Cr pairs at 5.36 Å and all at 7.58 Å", "energy_meV_per_magnetic_atom": -26}, {"order": "Cr opposed to Fe (spins opposed in all of the Cr–Fe pairs at 3.79 Å, none of the Cr–Cr pairs at 5.36 Å and none at 7.58 Å)", "energy_meV_per_magnetic_atom": -12.1}, {"order": "parallel spins on Cr and Fe with Rh1 opposed", "energy_meV_per_magnetic_atom": 0}]}, "ground_state": {"method": "r²SCAN", "program": "dft", "energy_above_hull_meV_per_atom": 14}, "notes_on_the_results": {"notes": ["By their coarse meshes of k-points, the list's energies can be several meV off.", "Spins are opposed in half of the Cr–Fe pairs at 3.79 Å and in none of the Cr–Cr pairs at 5.36 Å.", "This is the lowest state found from 11 collinear starts. The list's distances and energies, per Cr or Fe atom, are from rougher runs with fewer k-points, on the structure relaxed from parallel spins. With the two compared states relaxed and with the full k-points, this state lies 35 meV per Cr or Fe atom below the state whose large Cr and Fe spins are parallel. The list leaves out further states, from +0.9 up."]}}